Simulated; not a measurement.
{"formula": "Cs2CoPt2Se4", "space_group": "Fmmm", "property": "relaxed structure and formation energy", "method": {"name": "r²SCAN+rVV10", "program": "our DFT code"}, "notes": ["A learned potential took the relaxation's first steps, and DFT finished it. No distortion of lower symmetry was looked for, except any that an order of spins or orbitals brings, so the crystal may be unstable against one.", "The values with spin–orbit coupling rest on a further run, with no atom moved and the spins started along c. All the others leave it out. In our tests on six compounds, our DFT code and VASP differed by 0.01 eV per atom on average in the coupling's effect on the formation energy.", "The hull is built from a list of measured and predicted phases of these elements, in the same method. Most of those were relaxed by a learned potential and then loosely by DFT, which in a few left the potential's cell as it was.", "In our tests the cohesive energies of 22 transition metals missed by 0.4 eV per atom on average, and a compound carries its elements' errors in proportion.", "Our list of phases has no other structure of this formula, so none was compared.", "Its gap is called direct or indirect in the zone of the magnetic cell, which is twice as large as the crystal's primitive cell and folds its bands.", "r²SCAN's large moments can open a gap in a chalcogenide or pnictide of Fe, Co or Ni that is really a metal, as FeSe is, though a real gap may also be over twice as wide.", "r²SCAN+rVV10 can choose the wrong magnetic order, or give one to a crystal that really has none."], "caution": "Some of these results are doubtful; see the notes after them.", "values": {"formation_energy_eV_per_atom": -0.762, "energy_above_hull_meV_per_atom": 34, "cohesive_energy_eV_per_atom": 4.05, "band_gap_eV": 0.94, "gap_is_direct": false, "least_direct_gap_eV": 1.03, "density_g_per_cm3": 6.77, "volume_Å3_per_atom": 28.08, "magnetic_order": "antiferromagnetic", "kind_of_order_is_decided_in_this_method": true, "net_moment_μB_per_formula_unit": 0.0, "formation_energy_with_spin_orbit_eV_per_atom": -0.744, "band_gap_with_spin_orbit_eV": 0.92, "dimensions_of_bonding": 3, "is_polar": false, "nearest_neighbours_Å": {"Co–Se": 2.36, "Pt–Se": 2.47, "Cs–Se": 3.62}, "neighbours": {"Cs": "8 Se (2 at 3.62, 2 at 3.79 and 4 at 3.82 Å) and 4 Pt at 3.82 Å", "Co": "4 Se at 2.36 Å [CoSe₄ square, angles 84 to 96°]", "Pt": "4 Se at 2.47 Å [PtSe₄ square, angles 80 to 100°]", "Se": "1 Co at 2.36 Å, 2 Pt at 2.47 Å and 4 Cs (1 at 3.62, 1 at 3.79 and 2 at 3.82 Å)"}, "shortest_distances_of_other_pairs_Å": {"Co–Pt": 3.14, "Pt–Pt": 3.34, "Cs–Co": 3.99}, "lowest_mixture_of_other_formulas": [{"formula": "CsPt2Se3", "space_group": "R-3m", "share_of_atoms": 0.508, "formation_energy_eV_per_atom": -0.755, "structure_is_from": "the Materials Project"}, {"formula": "Cs2Co3Se4", "space_group": "Ibam", "share_of_atoms": 0.238, "formation_energy_eV_per_atom": -0.745, "structure_is_by_analogy": true}, {"formula": "Cs2PtSe2", "space_group": "Immm", "share_of_atoms": 0.212, "formation_energy_eV_per_atom": -1.088, "structure_is_by_analogy": true}, {"formula": "Co3Pt", "space_group": "P6_3/mmc", "share_of_atoms": 0.042, "formation_energy_eV_per_atom": -0.116, "structure_is_from": "the Materials Project"}], "energy_above_that_mixture_meV_per_atom": 34}, "structure": {"cell": {"a": 6.671, "b": 10.647, "c": 14.231}, "sites": [["Cs", "8i", 0, 0, 0.3467], ["Co", "4a", 0, 0, 0], ["Pt", "8e", 0.25, 0.25, 0], ["Se", "16m", 0, 0.1651, 0.111]], "relaxed_in": "r²SCAN+rVV10", "before_relaxation": {"source": "a calculated one, made by putting other elements into a structure from the Materials Project or the Crystallography Open Database and relaxing it with the learned potential PET-OMat", "space_group": "Fmmm", "cell": {"a": 6.877, "b": 10.583, "c": 14.927}, "sites": [["Cs", "8i", 0, 0, 0.3473], ["Co", "4a", 0, 0, 0], ["Pt", "8e", 0.25, 0.25, 0], ["Se", "16m", 0, 0.1673, 0.1059]]}}, "notes_on_the_results": {"notes": ["Through its 4 Se, Co shares edges with 4 Pt. Through its 4 Se, Pt shares edges with 2 Co and 2 Pt. That count leaves out Cs.", "The formation energy is relative to bcc Cs, ferromagnetic fcc Co (lower in r²SCAN+rVV10 than its usual form), fcc Pt and trigonal Se.", "In its magnetic order, a distortion strains the crystal by up to 2.4% and shifts atoms by up to 0.04 Å, which is averaged out in the structure that is given."], "on_the_method": {"known_error": "On compounds with a large volume per atom in our tests, it missed measured formation enthalpies by 0.06 eV per atom and volumes by 1.7% on average. Its competing phases and elements may have used any of our builds. Put on one zero, their energies agreed within 0.13 meV per atom in nine of ten, but about one magnetic run in fifty ended in another state."}}, "run_times": {"relaxation_and_ground_state": ["Our DFT code, r²SCAN+rVV10 single point, 5 runs (9 atoms): from 17 s (84 k-points, light settings) to 35 s (96 k-points, spin-polarised, light settings) on 4 vCPUs (Intel Xeon), summing to 2.3 min.", "Our DFT code, r²SCAN+rVV10 single point, 16 runs (spin-polarised): from 6 s (9 atoms, 189 k-points, light settings) to 65 s (18 atoms, 90 k-points) on 16 vCPUs, summing to 5.2 min.", "Our DFT code, r²SCAN+rVV10 relaxation, 4 runs (spin-polarised): from 8 s (9 atoms, 75 k-points, 6 steps) to 99 s (18 atoms, 48 k-points, 7 steps) on 16 vCPUs, summing to 3.3 min.", "Our DFT code, r²SCAN+rVV10 single point with band energies, 4 runs (18 atoms, spin-polarised): from 14 s (24 k-points, bands at 14 k-points) to 2.2 min (90 k-points, bands at 180 k-points) on 16 vCPUs, summing to 4.7 min.", "Our DFT code, r²SCAN+rVV10+SOC single point with band energies (18 atoms, 24 k-points, bands at 14 k-points): 73 s on 16 vCPUs (Intel Xeon).", "Together these used 4.0 vCPU-hours."]}}